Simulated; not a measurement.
{"formula": "Li2UPd5", "space_group": "I4/mmm", "property": "magnetic ground state among collinear orders", "method": {"name": "r²SCAN", "program": "dft", "known_error": "On compounds of Ce, Yb and the actinides in our tests, it told rightly whether a magnet has a net moment or is an antiferromagnet in 29 of 41, and gave moments to 30 of 43 that have no magnetic order. Its competing phases and elements may have used any of our builds. Put on one zero, their energies agreed within 0.13 meV per atom in nine of ten, but about one magnetic run in fifty ended in another state."}, "notes": ["The moments are spins alone, and a site's is that within a sphere whose radius is about 0.4 of its atom's shortest bond.", "The values with spin–orbit coupling rest on a further run, with no atom moved and the spins started along c. All the others leave it out. A small change in an actinide's spin doesn't show that the coupling matters little.", "A partly filled 5f shell has several states in r²SCAN, and a calculation can end in one that is up to 0.1 eV per atom above the lowest, with another gap and another ranking of the magnetic orders. In our tests, r²SCAN's volumes for metals with moments on uranium ran from 4% too small to 7% too large.", "The moments on uranium are the spins alone, without the orbital moment, which opposes the spin and is usually as large or larger. The real moments on uranium, and their order, may be quite different, and in many such metals they vanish.", "DFT can miss strong correlation in the 5f bands of uranium, so the real states at the Fermi level may be quite different.", "r²SCAN can give a metal moments that are too large, or that the real one lacks, and can choose the wrong order."], "caution": "Some of these results are doubtful; see the notes after them.", "values": {"magnetic_order": "antiferromagnetic", "kind_of_order_is_decided_in_this_method": true, "net_moment_μB_per_formula_unit": 0.0, "site_moments_μB": {"U": [1.87, -1.87]}, "with_spin_orbit": {"sizes_of_spin_moments_μB": {"U": 1.72}}, "without_it_on_the_same_k_points": {"sizes_of_spin_moments_μB": {"U": 1.87}}, "list_of_orders_from_another_structure_or_filling": [{"order": "the ground state's order (spins opposed in half of the U–U pairs at 4.20 Å and half at 7.56 Å)", "energy_meV_per_magnetic_atom": -149}, {"order": "spins opposed in all of the U–U pairs at 4.20 Å and half at 7.56 Å", "energy_meV_per_magnetic_atom": -139}, {"order": "spins opposed in none of the U–U pairs at 4.20 Å and all at 7.56 Å", "energy_meV_per_magnetic_atom": -0.6}, {"order": "parallel spins", "energy_meV_per_magnetic_atom": 0}]}, "structure": {"cell": {"a": 4.183, "c": 14.007}, "sites": [["Li", "4e", 0, 0, 0.2505], ["U", "2a", 0, 0, 0], ["Pd", "2b", 0, 0, 0.5], ["Pd", "8g", 0, 0.5, 0.1398]], "relaxed_in": "r²SCAN", "starting_structure": "a guess, made by putting other elements into another crystal's structure, and relaxing or resizing it with learned potentials"}, "ground_state": {"method": "r²SCAN", "program": "dft", "energy_above_hull_meV_per_atom": 0}, "notes_on_the_results": {"notes": ["By their coarse meshes of k-points, the list's energies can be several meV off.", "Spins are opposed in half of the U–U pairs at 4.18 Å and in all at 5.91 Å. The spins form alternating (101) layers, 4.0 Å apart.", "This is the lowest state found from five collinear starts. The list's distances and energies, per U, are from rougher runs with fewer k-points, on the structure to which parallel spins first relaxed. With the two compared states relaxed and with the full k-points, this state lies 11.6 meV per U below parallel spins. The list leaves out the state without moments, which lies at +728.", "Parallel spins gain 108 meV per U by a distortion that changes the crystal's symmetry, to which an opposed order led, and the comparison allows for that. Much of that gain may come from another filling of the f orbitals, and not from the atoms' moves.", "The list is from before parallel spins gained 108 meV per U, so its differences hold much of that gain, and aren't couplings of the spins.", "Spin–orbit coupling takes the ground state's density of states at the Fermi level from 0.38 to 0.47 per eV per atom."]}}